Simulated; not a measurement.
{"formula": "Li2NbO3", "space_group": "C2/m", "property": "dielectric response", "method": {"name": "r²SCAN perturbation theory, at 0 K", "program": "dft"}, "notes": ["In our tests on crystals that have gaps under 1.5 eV and no Pb or Bi, the electronic permittivity was up to 40% off.", "The indices and the reflectance, at normal incidence, hold well below the gap and above the vibrations, and the polarisability is by Clausius and Mossotti's relation. A single permittivity is a mean over directions, and the single index and the reflectance follow from the mean electronic permittivity. The principal indices are listed lowest first, and the birefringence is their spread.", "Tensors have x along a and y in the plane of a and b, and a Born tensor is that of the atom at its site's listed position, with a row for each direction of the field. An element's sites are numbered in the structure's order.", "The listed frequencies are harmonic, at Γ and transverse, with each degenerate set given once. Stability away from Γ wasn't calculated."], "caution": "Some of these results are doubtful; see the notes after them.", "values": {"static_permittivity": 21.4, "electronic_permittivity": 5.14, "ionic_permittivity": 16.3, "refractive_index": 2.27, "principal_refractive_indices": [1.88, 2.241, 2.618], "birefringence": 0.737, "reflectance_below_the_gap": 0.15, "electronic_polarisability_Å3_per_formula_unit": 7.92, "static_permittivity_tensor": [[28.0, 0, -5.2], [0, 19.4, 0], [-5.2, 0, 16.9]], "electronic_permittivity_tensor": [[4.99, 0, -0.23], [0, 6.85, 0], [-0.23, 0, 3.57]], "born_charges_e": [{"site": "Li1", "mean": 1.14, "tensor": [[0.72, 0, -0.1], [0, 1.12, 0], [-0.07, 0, 1.59]]}, {"site": "Li2", "mean": 1.03, "tensor": [[1.35, 0, 0.15], [0, 1.21, 0], [-0.01, 0, 0.52]]}, {"site": "Li3", "mean": 1.29, "tensor": [[1.22, 0, -0.07], [0, 1.05, 0], [0.06, 0, 1.6]]}, {"site": "Nb", "mean": 3.98, "tensor": [[5.61, 0, -0.74], [0, 3.39, 0], [-0.57, 0, 2.94]]}, {"site": "O1", "mean": -1.66, "tensor": [[-1.83, 0, -0.5], [0, -1.24, 0], [-0.35, 0, -1.91]]}, {"site": "O2", "mean": -2.35, "tensor": [[-3.02, -0.68, 0.64], [-1.41, -2.18, -0.17], [0.45, -0.2, -1.84]]}], "infrared_active_frequencies_cm-1": [121, 168, 216, 254, 255, 272, 279, 298, 366, 377, 389, 412, 453, 478, 483, 553, 626, 638], "permittivity_that_each_adds": [2.06, 1.58, 1.39, 2.46, 2.22, 0.66, 1.42, 1.45, 0.01, 0.28, 0.62, 0.44, 0.3, 0.01, 0.55, 0.51, 0.22, 0.13], "other_optical_frequencies_cm-1": [162, 227, 241, 266, 293, 328, 376, 392, 408, 421, 468, 482, 582, 598, 685], "highest_polar_longitudinal_frequency_cm-1": 763}, "structure": {"cell": {"a": 5.215, "b": 8.829, "c": 5.223, "beta": 107.83}, "sites": [["Li", "2a", 0, 0, 0], ["Li", "2d", 0, 0.5, 0.5], ["Li", "4g", 0, 0.3435, 0], ["Nb", "4h", 0, 0.1494, 0.5], ["O", "4i", 0.2538, 0, 0.7631], ["O", "8j", 0.237, 0.1733, 0.2733]], "relaxed_in": "r²SCAN", "starting_structure": "a calculated one from the Open Quantum Materials Database"}, "ground_state": {"method": "r²SCAN", "program": "dft", "energy_above_hull_meV_per_atom": 76, "magnetic_order": "none"}, "notes_on_the_results": {"notes": ["The k-mesh may be coarse for the vibrations. It wasn't refined further, since a small error in their forces would change the static permittivity by under 4%.", "The least direct gap is only 1.21 eV in r²SCAN, whose gaps are usually too narrow, so the electronic permittivity and the figures that grow with it may be too large. In our tests r²SCAN's ε∞ was 7% above measurement in GaAs, but 29% in Cu₂O, whose band edge has d states.", "Of the 16.3 that the ions add to the mean permittivity, 2.46 comes from the vibration at 254 cm⁻¹ (kinetic energy 69% O, 21% Li and 11% Nb), 2.22 from that at 255 cm⁻¹ (65% Li and 31% O) and 2.06 from that at 121 cm⁻¹ (89% Li). The polar vibrations' mean frequency, weighted by what each adds and taken over inverse squares, is 214 cm⁻¹.", "The lowest optical vibration's kinetic energy is 89% Li, and the highest one's 100% O.", "The structure's symmetry forbids piezoelectricity.", "The remaining notes are on the crystal's structure and ground state.", "At its size, the gap in r²SCAN is typically 20 to 40% too narrow, by our tests, and can be under half the real one."], "on_the_method": {"known_error": "In our tests against measurements, in r²SCAN, electronic permittivities over 5, in transition metals' compounds, were typically 16% too high (12 crystals), and static ones from 20 to 40 were 16% off (20, mostly measured at room temperature)."}}, "run_times": {"this_property": ["r²SCAN DFPT Γ-point phonons, permittivity and Born charges with their ground state (12 atoms, 216 k-points, further k-points of its own for the field's response): 41 s on 16 vCPUs (Intel Xeon)."]}}